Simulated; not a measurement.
{"formula": "La2ZnPtO6", "space_group": "R-3", "property": "refractive index and optical absorption", "method": {"name": "r²SCAN by independent particles, moved to HSE06's gap, without excitons, local fields, phonons or spin–orbit coupling", "program": "dft", "known_error": "In our tests on 54 crystals with direct gaps over 1.2 eV, it missed the refractive index measured below the gap by 3% on average, while Abbe numbers were about a quarter too high, and absorption near the edge was often only half the measured."}, "notes": ["If p, d or f levels of Pt form a band edge, spin–orbit coupling mixes them, which can brighten a weak or forbidden transition, though not one that parity forbids. r²SCAN misplaces the f levels of La, so the transitions from or to them are unreliable.", "If this gap lies between the filled and the empty d levels of Pt, excitations within that shell can absorb light far below it.", "The onsets share the error of HSE06's gap. We have no test on such crystals, and in our tests on nine compounds of Pd, Pt or Ir without moments, none an oxide, fluoride or chloride, HSE06 missed the measured gap by 0.3 eV on average, either way.", "Coordinates of k are in the reciprocal axes of the conventional cell.", "The remaining notes are on the crystal's structure and ground state.", "The gap of an oxide of Zn, Cd, In or tetravalent Sn in r²SCAN is often half the real one."], "structure": {"cell": {"a": 5.708, "c": 13.307}, "sites": [["La", "6c", 0, 0, 0.2507], ["Zn", "3a", 0, 0, 0], ["Pt", "3b", 0, 0, 0.5], ["O", "18f", 0.0047, 0.4204, 0.2497]], "relaxed_in": "r²SCAN", "starting_structure": "a calculated one, made by putting other elements into a structure from the Materials Project or the Crystallography Open Database and relaxing it with the learned potential PET-OMat"}, "values": {"refractive_index_at_long_wavelengths": 2.3, "electronic_permittivity": 5.29, "refractive_index_at_589_nm": 2.38, "refractive_index_at_589_nm_by_polarisation": {"across c": 2.41, "along c": 2.32}, "birefringence_at_long_wavelengths": 0.075, "birefringence_at_589_nm": 0.081, "abbe_number": 22, "onset_of_direct_absorption_at_1_per_μm_eV": 3.93, "onset_above_band_gap_eV": 0.47, "onset_of_direct_absorption_at_10_per_μm_eV": 4.18, "direct_absorption_at_589_nm_per_μm": 0, "efficiency_of_an_ideal_solar_cell_0.5_μm_thick_by_direct_absorption_percent": 0.2}, "ground_state": {"method": "r²SCAN", "program": "dft", "energy_above_hull_meV_per_atom": 12, "magnetic_order": "none"}, "notes_on_the_results": {"notes": ["Every transition is moved up by 1.25 eV, which makes the least direct gap 3.45 eV, as in HSE06. That is also its band gap.", "The transition across r²SCAN's least direct gap, at the zone-boundary point k = (0, 0.5, 1), is forbidden or nearly so: its Kane energy 2|p|²/m is under 0.01 eV. The first transition at that point whose mean Kane energy is 1 eV or more lies 1.78 eV higher.", "Direct absorption that is under 1 per μm, but can still matter in a thick piece, begins at the least direct gap of 3.45 eV.", "The polarisations' onsets lie close together: their spread, from where one reaches 1 per μm to where all do, is 0.02 eV.", "Up to 10 eV, the mean ε₂, smoothed by 0.1 eV, has peaks of 8.3 at 5.3 eV, 5.3 at 7.3 eV and 5.9 at 9.1 eV.", "The remaining notes are on the crystal's structure and ground state.", "The crystal lies 12 meV per atom above another structure of this formula, one built by analogy with a form of Pr₂ZnPtO₆, in space group P2_1/c."]}, "run_times": {"this_property": ["HSE06 single point (10 atoms, 4×4×4 k-mesh): 9 s on 16 vCPUs (AMD EPYC).", "r²SCAN single point with independent-particle optics (10 atoms, 5×5×5 k-mesh, 102 bands, k·p interpolation between the k-points): 34 s on 4 vCPUs (AMD EPYC).", "r²SCAN single point with independent-particle optics (10 atoms, 5×5×5 k-mesh, 1 k-point for the optics, 44 empty bands): 12 s on 4 vCPUs (AMD EPYC).", "Together these used 5.5 vCPU-minutes."]}}